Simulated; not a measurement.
{"formula": "Li2ZnGe", "space_group": "F-43m", "property": "infrared spectrum", "method": {"name": "r²SCAN, from the harmonic vibrations at Γ and the Born charges", "program": "dft", "known_error": "In our tests of r²SCAN on 200 measured infrared and Raman lines of 41 crystals, half of the frequencies were within 1.6% and nine in ten within 7%, soft ones worst, but no intensity was compared with a measurement."}, "notes": ["By symmetry, the optical modes are 3T2, seen in both Raman and infrared spectra.", "Only a few kinds of bond are examined in naming a mode's motion, so it may also stretch others.", "The lines are at their harmonic, transverse frequencies. Stability away from Γ wasn't calculated. Intensities are areas, averaged over directions and for a mole of the formula as it's written. A relative one has the largest as 100. Only the main shares of the kinetic energy are given.", "The remaining notes are on the crystal's structure and ground state.", "A real form can lie above another if it is made at high pressure or temperature. DFT can also misrank two forms, as r²SCAN puts rutile above anatase, and hcp Co above bcc."], "caution": "Some of these results are doubtful; see the notes after them.", "structure": {"cell": {"a": 6.099}, "sites": [["Li", "4a", 0, 0, 0], ["Li", "4c", 0.25, 0.25, 0.25], ["Zn", "4b", 0.5, 0.5, 0.5], ["Ge", "4d", 0.75, 0.75, 0.75]], "relaxed_in": "r²SCAN", "starting_structure": "a measured one from the Crystallography Open Database"}, "values": {"infrared_active_lines": 3, "strongest_line_cm-1": null}, "ground_state": {"method": "r²SCAN", "program": "dft", "energy_above_hull_meV_per_atom": 25, "magnetic_order": "none"}, "notes_on_the_results": {"notes": ["In r²SCAN the gap is only 0.29 eV, under the 0.3 eV that we ask of an infrared spectrum. So the spectrum's numbers are only as calculated, and none but the number of lines counts as a value.", "The Born charges, as means over directions and each element's atoms, are 1.08 for Li, 1.27 for Zn and −3.44 for Ge. A flat surface's strongest phonon polariton, at which the permittivity is −1, lies at 285 cm⁻¹.", "The remaining notes are on the crystal's structure and ground state.", "The crystal lies 25 meV per atom above another structure of this formula, one from the Materials Project in space group P-3m1.", "In r²SCAN, a gap as narrow as this crystal's is often half the real one, or less."]}, "run_times": {"this_property": ["r²SCAN DFPT Γ-point phonons, permittivity and Born charges with their ground state (4 atoms, 7×7×7 k-mesh, 11×11×11 k-mesh for the density and further k-points of its own for the field's response): 21 s on 4 vCPUs (AMD EPYC)."]}}